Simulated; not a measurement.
{"series": "Guests making the same hops into vacancies of amorphous WSi₂, in which only the guest changes", "guest": "Sn", "host": "amorphous WSi₂", "what": "One Sn atom on a site of W, hopping into a vacancy of that site's element beside it. A real glass needn't diffuse by vacancies, which can close up, above all when it's warm.", "method": "Plane-wave PAW DFT in our DFT code, in neutral cells at the host's own lattice, with a Gaussian smearing of 0.1 eV and no vibrational terms. r²SCAN relaxed the atoms to about 0.025 eV/Å, and ran climbing-image elastic bands to 0.06, at the one k-point (¼, ¼, ¼) and without the program's default test that a top has only one unstable direction. Its energies are single points with a search for lower electronic states, on a shifted 2×2×2 mesh, with a smooth cutoff centred on 510 eV, and are extrapolated to no smearing. PBEsol and RPBE have the same structures, scaled to the host's volume in that functional, with no relaxation or search of their own, so a very low barrier can come out negative. They start from r²SCAN's state, or for a foreign guest from V to Ni afresh, with a moment on it.", "search": "The learned potential PET-MAD-S 1.6 tried 24 random vacancies, each with up to three of its nearest like atoms. 23 stayed open at both ends of a hop with a barrier, and each took its easiest such hop. r²SCAN ran 12 of them for the host's own atom, and these are among those that it confirmed. So they aren't a fair sample of all its sites, and probably favour that atom over a guest. A guest starts from that atom's band. The potential also relaxed three bowed paths for it, and r²SCAN ran the lowest that went another way, if that was about as low. Other neighbours' hops, and the vacancy's way back round the guest, weren't tried.", "definitions": "The substitution energy is that of exchanging a host atom for the guest, with both elements as reservoirs. It and the binding count from any lower state to which the host relaxed once its atom was put back (host_settled_by_eV). A vacancy's formation energy is against its own element too. The binding is positive where the guest makes the vacancy cheaper to form. The barrier is the path's top over its start. The activation over the host's own atom is the guest's barrier, less that atom's on the same hop and less the binding. An element's reference is its crystal, relaxed in each functional: white (β) Sn; body-centred cubic W. A rate is (kT/h) exp(−barrier/kT), with that prefactor assumed, for a guest that is already at the start. It ignores the hop back, and so is no rate of diffusion. Neighbours lie within 0.45 Å of the sum of the two covalent radii. Charges and volumes are Bader's, and are null where the program warned of unstable basins at or beside the guest, and for Be, whose charges proved erratic. Moments are Hirshfeld's, and in a host that is otherwise no magnet a small one on the cell alone may be an artefact. atoms_near lists those within 3.6 Å of the guest, by their x, y and z from it in Å. band is at the one k-point, and gives each image's distance of the guest from its start in Å, and its energy in eV. Of the other bands, an unfinished one was usually stopped as too high, so its top is no saddle, and one to no well ends under 0.05 eV below its top. band's_warnings are the program's own codes. estimated_change_at_a_relaxed_volume_eV comes from the pressures and the bulk modulus, and isn't included in any value.", "lab_check": "This sort of host hasn't been checked. In metallic glasses, changes between guests in the main method's mean activation over the host's own atom missed those in measured activation energies of diffusion by 105% of their size.", "known_errors": "Sites differ, and one guest's barriers in one host scatter by a median 60% of their mean. A missed path leaves a barrier too high. Twice as many bowed paths from another seed moved 48 barriers by a mean of 0.000 eV (0.0% of their mean size). Going from the one k-point to the mesh moved 1309 barriers of voids and vacancies by a mean of 0.05 eV (5% of their mean size), and a 3×3×3 mesh then moved 16 voids' barriers by a mean of 0.02 eV (1% of their mean size). VASP's r²SCAN, on the same structures, differed from 23 barriers by a mean of 0.005 eV (0.5% of their mean size). The test of a top's order left 13 voids' barriers unchanged, 12 of them in metallic glasses. Three more, in trial cells of nitrides, gave no comparison, as the repeat found a lower start. No larger cell was tried.", "the_host": {"cells": "3 periodic cells with no surface, chosen from four or five for a low energy and no strong Bragg peak, though so small a cell can be partly ordered or demixed. Learned potentials quenched them from the melt (NEP89, under 1 GPa, at about 2 and 10 K/ps). The learned PET-MAD-S 1.6 annealed each briefly and kept whichever of 580 or more local disturbances, swaps of unlike atoms among them, lowered it, and r²SCAN relaxed it to about zero stress. Such a glass can still settle further, and a deposited film can be more porous, less pure or crystalline.", "atoms_in_a_cell": {"Si": 72, "W": 36}, "in_r²SCAN_without_spin": {"density_g_cm3": 9.02, "one_cell's_rough_bulk_modulus_GPa": 180, "states_at_the_Fermi_level_per_eV_and_atom": 0.32, "mean_Bader_charges_e": {"Si": -0.1, "W": 0.2}}}, "over_the_hops": {"on_W_sites": {"substitution_energy_eV": {"count": 4, "mean": {"r²SCAN": 2.64, "PBEsol": 2.51, "RPBE": 2.48}, "r²SCAN's_range": [1.41, 3.44], "r²SCAN's_standard_error": 0.43, "methods'_agreement_beyond_0.05_eV": {"on_each_member's_sign": {"agree": 4, "disagree": 0}, "on_each_pair's_order": {"agree": 6, "disagree": 0}}}, "binding_to_the_vacancy_eV": {"count": 2, "mean": {"r²SCAN": 0.7, "RPBE": 0.52}, "r²SCAN's_range": [0.58, 0.81], "r²SCAN's_standard_error": 0.11, "methods'_agreement_beyond_0.05_eV": {"on_each_member's_sign": {"agree": 2, "disagree": 0}, "on_each_pair's_order": {"agree": 0, "disagree": 1}}}, "barrier_eV": {"count": 4, "mean": {"r²SCAN": 0.9, "PBEsol": 0.73, "RPBE": 0.74}, "r²SCAN's_range": [0.67, 1.17], "r²SCAN's_standard_error": 0.12, "methods'_agreement_beyond_0.05_eV": {"on_each_member's_sign": {"agree": 4, "disagree": 0}, "on_each_pair's_order": {"agree": 5, "disagree": 0, "too_close_to_tell": 1}}}, "activation_over_the_host's_own_atom_eV": {"count": 2, "mean": {"r²SCAN": -1.87, "PBEsol": -1.93, "RPBE": -1.82}, "r²SCAN's_range": [-2.46, -1.28], "r²SCAN's_standard_error": 0.59, "methods'_agreement_beyond_0.05_eV": {"on_each_member's_sign": {"agree": 2, "disagree": 0}, "on_each_pair's_order": {"agree": 1, "disagree": 0}}}}}, "hops": [{"hop": 1, "cell": 1, "between_sites_of": "W", "no_binding": "Beside the vacancy the guest led to an arrangement that is lower for the host's own atom too, and that gain would count as binding.", "barrier_eV": {"PBEsol": 0.75, "RPBE": 0.9}, "end_over_start_eV": {"r²SCAN": 0.05, "PBEsol": -0.12, "RPBE": 0.01}, "substitution_energy_eV": {"r²SCAN": 3.44, "PBEsol": 3.39, "RPBE": 3.23}, "barrier_of_the_host's_own_atom_eV": {"r²SCAN": 3.1, "PBEsol": 2.87, "RPBE": 2.85}, "vacancy's_formation_energy_with_no_guest_eV": {"PBEsol": 0.67, "RPBE": 0.39}, "log10_of_the_hop's_rate_per_s": {"100 °C": {"r²SCAN": -0.8, "PBEsol": 2.8, "RPBE": 0.7, "spread": 3.6}, "400 °C": {"r²SCAN": 5.5, "PBEsol": 7.6, "RPBE": 6.4, "spread": 2.1}}, "in_r²SCAN": {"with_no_vacancy": {"distance_from_the_site_Å": 0.3, "neighbours": {"Si": {"count": 8, "shortest_Å": 2.61, "mean_Å": 2.74}, "W": {"count": 2, "shortest_Å": 2.95, "mean_Å": 3.15}}, "charge_e": 0.33, "volume_Å³": 18.1, "moment_μB": 0.0}, "at_the_start": {"neighbours": {"Si": {"count": 8, "shortest_Å": 2.59, "mean_Å": 2.77}}, "charge_e": 0.34, "volume_Å³": 19.9, "moment_μB": 0.0, "atoms_near": "Si 2.16 0.89 1.13; Si -1.53 1.51 1.53; Si 0.67 2.17 -1.52; Si -0.45 0.24 -2.74; Si 1.04 -2.42 0.96; Si -1.68 -1.38 1.82; Si -2.58 0.44 -1.12; Si -0.73 -2.68 -0.96; Si 2.58 0.60 -1.81"}, "at_the_top": {"neighbours": {"Si": {"count": 7, "shortest_Å": 2.62, "mean_Å": 2.73}}, "charge_e": 0.39, "volume_Å³": 19.1, "moment_μB": 0.0, "atoms_near": "Si 1.95 1.21 1.25; Si -1.02 -2.33 -0.73; Si -1.37 2.00 1.09; Si 0.54 -0.63 2.60; Si -0.85 0.56 -2.57; Si 0.45 2.41 -1.30; Si -1.94 -1.06 1.93; Si 2.35 0.85 -1.57; Si -2.78 0.74 -1.03; Si 0.50 -1.29 -3.21"}, "moving_most_across_the_top": "Si, 2.7 Å from the guest", "at_the_end": {"neighbours": {"Si": {"count": 4, "shortest_Å": 2.57, "mean_Å": 2.7}, "W": {"count": 1, "shortest_Å": 2.91, "mean_Å": 2.91}}, "charge_e": 0.26, "volume_Å³": 20.7, "moment_μB": 0.0}, "jump_Å": 2.47, "neighbours_left_behind": 7, "other_atoms_that_moved_over_1_Å": ["Si 2.1", "Si 1.5", "Si 1.3", "Si 1.2", "Si 1.0"], "band": [[0.0, 0.0], [0.2, 0.75], [0.2, 0.75], [0.1, 0.7], [0.4, 0.97], [0.6, 0.68], [1.0, 0.47], [2.0, 0.37], [2.4, -0.1], [2.2, 0.37], [2.5, 0.08]], "band's_warnings": ["neb_end_point"], "moved_with_spin": false, "rise_in_the_cell's_pressure_from_start_to_top_GPa": -0.41, "estimated_change_at_a_relaxed_volume_eV": {"barrier": 0.04}}}, {"hop": 2, "cell": 1, "between_sites_of": "W", "barrier_eV": {"r²SCAN": 0.67, "PBEsol": 0.4, "RPBE": 0.41}, "end_over_start_eV": {"r²SCAN": -0.33, "PBEsol": -0.46, "RPBE": -0.41}, "substitution_energy_eV": {"r²SCAN": 2.77, "PBEsol": 2.5, "RPBE": 2.53}, "binding_to_the_vacancy_eV": {"r²SCAN": 0.81, "PBEsol": 0.32, "RPBE": 0.44}, "activation_over_the_host's_own_atom_eV": {"r²SCAN": -2.46, "PBEsol": -2.35, "RPBE": -2.27}, "barrier_of_the_host's_own_atom_eV": {"r²SCAN": 2.32, "PBEsol": 2.43, "RPBE": 2.23}, "vacancy's_formation_energy_with_no_guest_eV": {"r²SCAN": 2.34, "PBEsol": 2.19, "RPBE": 1.98}, "log10_of_the_hop's_rate_per_s": {"100 °C": {"r²SCAN": 3.8, "PBEsol": 7.5, "RPBE": 7.4, "spread": 3.7}, "400 °C": {"r²SCAN": 8.1, "PBEsol": 10.2, "RPBE": 10.1, "spread": 2.1}}, "in_r²SCAN": {"with_no_vacancy": {"distance_from_the_site_Å": 0.3, "neighbours": {"Si": {"count": 5, "shortest_Å": 2.63, "mean_Å": 2.75}, "W": {"count": 5, "shortest_Å": 2.73, "mean_Å": 2.93}}, "charge_e": 0.32, "volume_Å³": 16.7, "moment_μB": 0.0}, "at_the_start": {"neighbours": {"Si": {"count": 3, "shortest_Å": 2.65, "mean_Å": 2.66}, "W": {"count": 4, "shortest_Å": 2.76, "mean_Å": 2.96}}, "charge_e": 0.35, "volume_Å³": 18.2, "moment_μB": 0.0}, "at_the_top": {"neighbours": {"Si": {"count": 4, "shortest_Å": 2.53, "mean_Å": 2.66}, "W": {"count": 4, "shortest_Å": 2.71, "mean_Å": 3.18}}, "charge_e": 0.3, "volume_Å³": 20.7, "moment_μB": 0.0, "atoms_near": "Si -1.25 0.68 -2.09; Si 0.33 -0.47 2.51; Si -2.65 -0.17 0.53; W 2.48 -0.44 1.00; Si 2.25 -0.86 -1.48; W -1.77 1.26 2.44; Si -0.43 2.96 -1.39; W 1.22 1.96 2.36; W -2.67 2.11 -0.47; Si 2.05 2.25 -1.74; Si -0.83 3.26 1.12; Si -2.80 -1.91 -1.13; Si 0.78 -1.40 -3.20; Si -0.49 -3.05 1.85"}, "moving_most_across_the_top": "the guest", "at_the_end": {"neighbours": {"Si": {"count": 6, "shortest_Å": 2.7, "mean_Å": 2.8}, "W": {"count": 1, "shortest_Å": 2.98, "mean_Å": 2.98}}, "charge_e": 0.33, "volume_Å³": 19.5, "moment_μB": 0.0}, "jump_Å": 2.47, "neighbours_left_behind": 4, "other_atoms_that_moved_over_1_Å": [], "band": [[0.0, 0.0], [0.0, 0.16], [0.1, 0.37], [0.3, 0.45], [0.8], [1.3, 0.39], [1.7, 0.09], [2.2, -0.28], [2.4, -0.33], [2.4, -0.29], [2.5, -0.33]], "moved_with_spin": false, "rise_in_the_cell's_pressure_from_start_to_top_GPa": -0.19, "estimated_change_at_a_relaxed_volume_eV": {"barrier": 0.01}}, "notes_on_the_results": {"doubts": ["At the end, a host atom lies over 1 Å from its place in the hop of the host's own atom."]}}, {"hop": 3, "cell": 2, "between_sites_of": "W", "doubts": ["Some of these results are doubtful; see the notes after them."], "barrier_eV": {"r²SCAN": 0.73, "PBEsol": 0.72, "RPBE": 0.67}, "end_over_start_eV": {"r²SCAN": 0.57, "PBEsol": 0.53}, "substitution_energy_eV": {"r²SCAN": 1.41, "PBEsol": 1.44, "RPBE": 1.42}, "binding_to_the_vacancy_eV": {"r²SCAN": 0.58, "PBEsol": 0.63, "RPBE": 0.59}, "activation_over_the_host's_own_atom_eV": {"r²SCAN": -1.28, "PBEsol": -1.51, "RPBE": -1.38}, "barrier_of_the_host's_own_atom_eV": {"r²SCAN": 1.42, "PBEsol": 1.6, "RPBE": 1.46}, "vacancy's_formation_energy_with_no_guest_eV": {"PBEsol": 1.51, "RPBE": 1.26}, "log10_of_the_hop's_rate_per_s": {"100 °C": {"r²SCAN": 3.0, "PBEsol": 3.2, "RPBE": 3.8, "spread": 0.8}, "400 °C": {"r²SCAN": 7.7, "PBEsol": 7.8, "RPBE": 8.1, "spread": 0.4}}, "in_r²SCAN": {"with_no_vacancy": {"distance_from_the_site_Å": 0.7, "neighbours": {"Si": {"count": 6, "shortest_Å": 2.68, "mean_Å": 2.79}, "W": {"count": 3, "shortest_Å": 2.7, "mean_Å": 2.89}}, "charge_e": 0.34, "volume_Å³": 18.8, "moment_μB": 0.0}, "at_the_start": {"neighbours": {"Si": {"count": 5, "shortest_Å": 2.63, "mean_Å": 2.73}, "W": {"count": 2, "shortest_Å": 2.82, "mean_Å": 2.95}}, "charge_e": 0.32, "volume_Å³": 20.7, "moment_μB": 0.0}, "at_the_top": {"neighbours": {"Si": {"count": 4, "shortest_Å": 2.59, "mean_Å": 2.75}, "W": {"count": 2, "shortest_Å": 3.06, "mean_Å": 3.09}}, "charge_e": 0.42, "volume_Å³": 21.2, "moment_μB": 0.0, "atoms_near": "Si 0.28 1.77 -1.87; Si -1.38 -1.24 1.91; Si 2.63 -0.93 -0.50; Si -0.97 -2.74 -0.26; W -2.20 0.91 -1.93; W -2.95 -0.99 -0.22; Si 1.00 -2.59 -1.78; Si -0.53 -0.47 -3.23; Si -2.91 1.58 0.45; Si 2.74 1.58 -1.16; Si 2.33 1.58 1.88; Si 1.99 -2.40 1.36; Si -0.86 1.10 3.18; W 1.87 0.07 -2.96"}, "moving_most_across_the_top": "Si, 3.3 Å from the guest", "at_the_end": {"neighbours": {"Si": {"count": 2, "shortest_Å": 2.79, "mean_Å": 2.84}, "W": {"count": 3, "shortest_Å": 2.88, "mean_Å": 3.05}}, "charge_e": 0.36, "volume_Å³": 22.3, "moment_μB": 0.0}, "jump_Å": 1.57, "neighbours_left_behind": 5, "other_atoms_that_moved_over_1_Å": ["Si 1.3", "Si 1.1"], "band": [[0.0, 0.0], [0.1, 0.09], [0.1, 0.27], [0.2, 0.26], [0.3, 0.3], [0.5, 0.41], [1.0, 0.59], [1.5, 0.66], [1.6, 0.75], [1.6, 0.69], [1.6, 0.59]], "other_bands'_tops_eV": ["0.75"], "moved_with_spin": false, "rise_in_the_cell's_pressure_from_start_to_top_GPa": 0.09, "estimated_change_at_a_relaxed_volume_eV": {"barrier": 0.0}}, "notes_on_the_results": {"doubts": ["At the start, a host atom lies over 1 Å from its place in the hop of the host's own atom.", "At the end, the guest lies over 1 Å from its place in the hop of the host's own atom."]}}, {"hop": 4, "cell": 3, "between_sites_of": "W", "left_the_site": "With no vacancy beside it, the guest slid 1.7 Å off the site.", "no_binding": "Beside the vacancy the guest led to an arrangement that is lower for the host's own atom too, and that gain would count as binding.", "doubts": ["At the start, the guest lies over 1 Å from its place in the hop of the host's own atom."], "barrier_eV": {"r²SCAN": 1.17, "PBEsol": 1.06, "RPBE": 0.99}, "end_over_start_eV": {"r²SCAN": 0.86, "PBEsol": 0.93, "RPBE": 0.84}, "substitution_energy_eV": {"r²SCAN": 2.94, "PBEsol": 2.71, "RPBE": 2.74}, "barrier_of_the_host's_own_atom_eV": {"r²SCAN": 2.56, "PBEsol": 2.48, "RPBE": 2.4}, "vacancy's_formation_energy_with_no_guest_eV": {"r²SCAN": 1.39, "PBEsol": 1.53, "RPBE": 1.28}, "log10_of_the_hop's_rate_per_s": {"100 °C": {"r²SCAN": -2.9, "PBEsol": -1.4, "RPBE": -0.5, "spread": 2.4}, "400 °C": {"r²SCAN": 4.4, "PBEsol": 5.2, "RPBE": 5.7, "spread": 1.3}}, "in_r²SCAN": {"with_no_vacancy": {"distance_from_the_site_Å": 1.7, "neighbours": {"Si": {"count": 3, "shortest_Å": 2.53, "mean_Å": 2.69}, "W": {"count": 3, "shortest_Å": 2.63, "mean_Å": 2.78}}, "charge_e": 0.22, "volume_Å³": 19.2, "moment_μB": 0.0}, "at_the_start": {"neighbours": {"Si": {"count": 3, "shortest_Å": 2.52, "mean_Å": 2.62}, "W": {"count": 2, "shortest_Å": 2.75, "mean_Å": 2.99}}, "charge_e": 0.33, "volume_Å³": 19.9, "moment_μB": 0.0}, "at_the_top": {"neighbours": {"Si": {"count": 5, "shortest_Å": 2.57, "mean_Å": 2.7}, "W": {"count": 2, "shortest_Å": 3.04, "mean_Å": 3.12}}, "charge_e": 0.28, "volume_Å³": 20.0, "moment_μB": 0.0, "atoms_near": "Si -0.74 1.94 -1.50; Si 0.56 -1.49 2.03; Si -2.39 -0.88 1.07; Si 1.87 0.55 -1.99; Si 1.41 1.48 1.94; Si -2.44 -1.11 -1.30; W 1.49 2.62 -0.40; Si 2.27 -2.24 0.28; W 3.19 0.14 0.18; Si 1.40 -1.70 -2.64; Si 0.32 -3.33 -0.85"}, "moving_most_across_the_top": "Si, 3.0 Å from the guest", "at_the_end": {"neighbours": {"Si": {"count": 4, "shortest_Å": 2.61, "mean_Å": 2.66}, "W": {"count": 2, "shortest_Å": 2.87, "mean_Å": 3.01}}, "charge_e": 0.35, "volume_Å³": 19.2, "moment_μB": 0.0}, "jump_Å": 2.47, "neighbours_left_behind": 3, "other_atoms_that_moved_over_1_Å": ["Si 2.4", "Si 1.1"], "band": [[0.0, 0.0], [0.2, 0.15], [0.4, 0.46], [0.6, 0.92], [1.1, 1.13], [1.3, 1.03], [1.5, 0.86], [1.7, 0.84], [1.8, 0.88], [2.1, 0.94], [2.5, 0.96]], "band's_warnings": ["neb_end_point"], "other_bands'_tops_eV": ["1.13"], "moved_with_spin": false, "rise_in_the_cell's_pressure_from_start_to_top_GPa": 0.49, "estimated_change_at_a_relaxed_volume_eV": {"barrier": -0.02}}, "notes_on_the_results": {"doubts": ["At the end, a host atom lies over 1 Å from its place in the hop of the host's own atom."]}}], "run_times": ["r²SCAN relaxations and elastic bands in our DFT code, for a hop into a vacancy, 4 runs (107 atoms): 31 to 55 s each on one H200.", "searches for lower electronic states, and single points in r²SCAN, PBEsol and RPBE, in our DFT code, 6 runs (107 to 108 atoms): 21 to 77 s each on one H200.", "a search for paths on the learned potential PET-MAD-S 1.6, 4 runs (107 atoms): 736 to 901 s each on 4 vCPUs (AMD EPYC).", "r²SCAN relaxations and elastic bands in our DFT code, for a hop into a vacancy, 4 runs (107 atoms): 35 to 118 s each on one H100.", "searches for lower electronic states, and single points in r²SCAN, PBEsol and RPBE, in our DFT code, 9 runs (107 to 108 atoms): 26 to 83 s each on one H100.", "r²SCAN relaxations in our DFT code, of a guest on the host's site, 4 runs (108 atoms): 103 to 199 s each on 8 vCPUs (AMD EPYC, Intel Xeon).", "r²SCAN relaxation of an element's crystal in our DFT code, 2 runs (1 to 2 atoms): 9 to 33 s each on 8 vCPUs (AMD EPYC).", "PBEsol relaxation of an element's crystal in our DFT code, 2 runs (1 to 2 atoms): 7 to 26 s each on 8 vCPUs (AMD EPYC).", "RPBE relaxation of an element's crystal in our DFT code, 2 runs (1 to 2 atoms): 8 to 28 s each on 8 vCPUs (AMD EPYC)."]}